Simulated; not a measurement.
{"formula": "BiNiV2O8", "space_group": "P-3m1", "property": "electric field gradients and quadrupole couplings", "method": {"name": "r²SCAN+U (U = 2.4 eV on Ni and 1 eV on V)", "program": "our DFT code", "known_error": "In our tests on 74 crystals, none a known magnet or with a U, 83 quadrupole couplings lay typically 10% from the measured ones, but small ones can be far off, and in four salts with nearly degenerate d orbitals Fe's Mössbauer splittings were mostly 1.6 to 3 times too large."}, "notes": ["The gradients are for atoms at rest. Vzz is the tensor's principal value of largest size. A coupling is the size of eQVzz/h, for the isotope's tabulated quadrupole moment Q (Stone, IAEA, INDC(NDS)-0833, 2021, and for Bi arXiv:2503.19488). A site's number counts its element's sites in the structure's order. The gradients are calculated with harder PAW data than usual, which can change the gradients at elements other than Bi by about a tenth.", "Spin–orbit coupling is left out, which can move the gradients at and beside Bi. In our tests it moved some heavy elements' by next to nothing, and Bi's in Bi₂Se₃ by over half.", "The gradient at Ni is less sure than the known error says. In our repeats of gradients over 0.3 × 10²¹ V/m² that passed our other checks, our DFT code's and VASP's sizes differed by over a quarter at 17 of 48 sites of Ni and 12 of 44 of Ir, against 4% of all others.", "The gradients are those of the magnetic state, whose order, uneven filling of the orbitals or slight distortion can give a site a gradient or an asymmetry that the structure's symmetry forbids. Where it makes a site's atoms differ, the largest is given. An NQR line leaves out the hyperfine field of that order, which would split it.", "The remaining notes are on the crystal's structure and ground state.", "In our tests on oxides of divalent Mn or Ni, the gap in r²SCAN with a U was mostly too narrow, by up to 1.8 eV.", "r²SCAN+U can choose the wrong magnetic order, or give one to a crystal that really has none."], "caution": "The crystal's structure or ground state is in some doubt; see the notes after the results.", "structure": {"cell": {"a": 5.649, "c": 5.991}, "sites": [["Bi", "1a", 0, 0, 0], ["Ni", "1b", 0, 0, 0.5], ["V", "2d", "1/3", "2/3", 0.203], ["O", "2d", "1/3", "2/3", 0.9351], ["O", "6i", 0.1596, 0.8404, 0.2797]], "relaxed_in": "r²SCAN+U (U = 2.4 eV on Ni and 1 eV on V)", "starting_structure": "a calculated one from the Alexandria database"}, "values": {"sites": {"Bi": {"Vzz_1e21_V_per_m2": -24.6, "asymmetry": 0.0, "Vzz_axis": "along c", "isotope": "209Bi", "quadrupole_coupling_size_MHz": 251, "highest_NQR_line_MHz": 41.9}, "Ni": {"Vzz_1e21_V_per_m2": 1.43, "asymmetry": 0.0, "isotope": "61Ni", "quadrupole_coupling_size_MHz": 5.62, "highest_NQR_line_MHz": 2.81}, "V": {"Vzz_1e21_V_per_m2": 2.48, "asymmetry": 0.0, "isotope": "51V", "quadrupole_coupling_size_MHz": 3.12, "highest_NQR_line_MHz": 0.669}, "O1": {"Vzz_1e21_V_per_m2": -0.65, "asymmetry": 0.0, "isotope": "17O", "quadrupole_coupling_size_MHz": 0.403, "highest_NQR_line_MHz": 0.121}, "O2": {"Vzz_1e21_V_per_m2": -5.72, "asymmetry": 0.39, "isotope": "17O", "quadrupole_coupling_size_MHz": 3.54, "highest_NQR_line_MHz": 1.03}}}, "ground_state": {"method": "r²SCAN+U", "program": "our DFT code", "energy_above_hull_meV_per_atom": 142, "magnetic_order": "ferromagnetic"}, "notes_on_the_results": {"notes": ["By Löwdin's projections, Bi's p orbital along the axis of Vzz holds 0.55 electrons, and the two across it 0.48 each on average. These counts move charge from anions to cations, so they compare only between sites with like neighbours, and to about 0.03 electron. In our tests an imbalance of under 0.2 electron followed the gradient poorly.", "The remaining notes are on the crystal's structure and ground state.", "The electrons with a U may settle in several states, and this is the lowest that a search found in this cell."]}, "run_times": {"this_property": ["Our DFT code, r²SCAN+U single point with electric field gradients (12 atoms, 336 k-points, spin-polarised, 800 eV cutoff): 88 s on 4 vCPUs (AMD EPYC).", "Our DFT code, r²SCAN+U single point (12 atoms, 336 k-points, spin-polarised): 45 s on 4 vCPUs (AMD EPYC).", "Together these used 8.9 vCPU-minutes."]}}